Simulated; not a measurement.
{"formula": "Cs2CaMnBr6", "space_group": "P-3m1", "property": "relaxed structure and formation energy", "method": {"name": "r²SCAN+U+rVV10 (U = 1.7 eV on Mn)", "program": "dft", "known_error": "On oxides and halides with a U in our tests, it missed measured formation enthalpies by 0.03 eV per atom and volumes by 2% on average. Its competing phases and elements may have used any of our builds. Put on one zero, their energies agreed within 0.13 meV per atom in nine of ten, but about one magnetic run in fifty ended in another state."}, "notes": ["A learned potential took the relaxation's first steps, and DFT finished it. No distortion of lower symmetry was looked for, except any that an order of spins or orbitals brings, so the crystal may be unstable against one.", "The hull is built from a list of measured and predicted phases of these elements, in the same method. Most of those were relaxed by a learned potential and then loosely by DFT, which in a few left the potential's cell as it was.", "The energies of the metals with a U, and of O₂, F₂ and Cl₂, each have a shift that is fitted to measured formation enthalpies.", "The formation energy is relative to bcc Cs, fcc Ca, Mn's fitted energy and solid Br₂.", "Our list of phases has no other structure of this formula, so none was compared.", "Its gap is called direct or indirect in the zone of the magnetic cell, which is twice as large as the crystal's primitive cell and folds its bands.", "In our tests on five chlorides and bromides, the gap in r²SCAN with a U was up to 1.5 eV too narrow.", "r²SCAN+U+rVV10 can choose the wrong magnetic order, or give one to a crystal that really has none."], "values": {"formation_energy_eV_per_atom": -1.933, "energy_above_hull_meV_per_atom": 16, "band_gap_eV": 3.91, "gap_is_direct": false, "least_direct_gap_eV": 3.94, "density_g_per_cm3": 4.09, "volume_Å3_per_atom": 34.1, "magnetic_order": "antiferromagnetic", "kind_of_order_is_decided_in_this_method": true, "net_moment_μB_per_formula_unit": 0.0, "dimensions_of_bonding": 3, "is_polar": false, "nearest_neighbours_Å": {"Mn–Br": 2.71, "Ca–Br": 2.84, "Cs–Br": 3.82}, "neighbours": {"Cs": "12 Br (6 at 3.82, 3 at 3.87 and 3 at 4.19 Å) [CsBr₁₂ anticuboctahedron]", "Ca": "6 Br at 2.84 Å [CaBr₆ octahedron, angles 84 to 96°]", "Mn": "6 Br at 2.71 Å [MnBr₆ octahedron]", "Br": "1 Mn at 2.71 Å, 1 Ca at 2.84 Å and 4 Cs (2 at 3.82, 1 at 3.87 and 1 at 4.19 Å)"}, "shortest_distances_of_other_pairs_Å": {"Ca–Mn": 3.37}, "lowest_mixture_of_other_formulas": [{"formula": "CsMnBr3", "space_group": "P6_3/mmc", "share_of_atoms": 0.5, "formation_energy_eV_per_atom": -1.643, "structure_is_from": "the Materials Project"}, {"formula": "CsCaBr3", "space_group": "I4/mcm", "share_of_atoms": 0.5, "formation_energy_eV_per_atom": -2.256, "structure_is_by_analogy": true}], "energy_above_that_mixture_meV_per_atom": 16}, "structure": {"cell": {"a": 7.641, "c": 6.744}, "sites": [["Cs", "2d", "1/3", "2/3", 0.262], ["Ca", "1a", 0, 0, 0], ["Mn", "1b", 0, 0, 0.5], ["Br", "6i", 0.1665, 0.8335, 0.7337]], "relaxed_in": "r²SCAN+U+rVV10 (U = 1.7 eV on Mn)", "before_relaxation": {"source": "a calculated one from the Alexandria database", "space_group": "P-3m1", "cell": {"a": 7.902, "c": 6.94}, "sites": [["Cs", "2d", "1/3", "2/3", 0.2838], ["Ca", "1a", 0, 0, 0], ["Mn", "1b", 0, 0, 0.5], ["Br", "6i", 0.1607, 0.8393, 0.7313]]}}, "notes_on_the_results": {"notes": ["Through its 6 Br, Ca shares faces with 2 Mn. Through its 6 Br, Mn shares faces with 2 Ca. That count leaves out Cs.", "Occupations of the d shells' natural orbitals, out of 1 for each spin, with U = 1.7 eV on Mn: Mn, majority 1.00 × 5 and minority 0.10 × 2, 0.03, 0.02 × 2."]}, "run_times": {"relaxation_and_ground_state": ["The learned potential PET-OMat, first guess at the structure, which DFT may not use (10 atoms): 9 s on 4 vCPUs (AMD EPYC).", "r²SCAN+U+rVV10 single point, 4 runs (spin-polarised): from 11 s (10 atoms, 36 k-points, light settings) to 23 s (20 atoms, 18 k-points, light settings) on 4 vCPUs (AMD EPYC), summing to 59 s.", "r²SCAN+U+rVV10 single point, 5 runs (spin-polarised): from 8 s (10 atoms, 144 k-points) to 20 s (20 atoms, 72 k-points) on 16 vCPUs (AMD EPYC), summing to 57 s.", "r²SCAN+U+rVV10 relaxation (10 atoms, 36 k-points, spin-polarised, 6 steps): 11 s on 16 vCPUs (AMD EPYC).", "r²SCAN+U+rVV10 single point with band energies, 2 runs (20 atoms, 72 k-points, spin-polarised): 20 s (bands at 10 k-points) and 38 s (bands at 47 k-points) on 16 vCPUs (AMD EPYC).", "Together these used 38 vCPU-minutes."]}}